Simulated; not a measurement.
{"formula": "YHfCu2Ga2", "space_group": "P-6m2", "property": "optical response and colour of a metal", "method": {"name": "r²SCAN", "program": "dft", "known_error": "In our tests on 21 metals, its reflectance near 633 nm missed the measured one by 4 percentage points in the median, but by 19 to 28 in copper, TiN and AuAl₂, and in an earlier test by 38 in VN."}, "notes": ["The spectrum is that of independent particles, without local fields or spin–orbit coupling. The free electrons' damping isn't calculated, but taken as 0.1 eV. The transitions between bands are smeared by 0.1 eV, and their lifetimes, which would smooth peaks and dips, are left out.", "A reflectance is a flat surface's at normal incidence, and the colour is that of its mirror reflection in daylight. They and ε are means over polarisations. The film is free-standing and has that mean ε, and the sunlight is AM1.5G. The sphere is far smaller than the wavelength, and a value for a range is a mean over photon energy.", "r²SCAN puts the filled d bands of Cu too high, so any transitions from them begin too low, in a true metal by some tenths of an eV. These are the figures of the magnetic order that is given, and can change much with that order. The plasma energy and colour can be far off if the moments are false.", "The lowest plasmon is taken as the first energy at which ε₁ rises through zero with an ε₂ under 2, or under 5 if that zero is sharp. The strongest peak of energy loss can lie far higher. Over 8 eV ε₁ often grazes zero, so the plasmon can be many eV wide, and another zero could have counted. Its energy hasn't been tested against measurement."], "caution": "The crystal's structure or ground state is in some doubt; see the notes after the results.", "values": {"unscreened_plasma_energy_of_free_electrons_eV": 3.53, "least_unscreened_plasma_energy_over_polarisations_eV": 2.69, "polarisation_of_plasmon_and_onset": "across c", "lowest_plasmon_eV": 13.86, "interband_onset_eV": null, "reflectance_percent": {"450 nm": 41, "550 nm": 45, "633 nm": 50, "650 nm": 51}, "permittivity_at_633_nm": {"ε1": -1.7, "ε2": 15}, "interband_ε2": {"0.5 eV": 78, "0.75 eV": 37, "1 eV": 22, "1.25 eV": 22, "1.5 eV": 22, "2 eV": 15, "3 eV": 9.4, "5 eV": 11}, "plasmonic_quality_−ε1/ε2_at_633_nm": 0.11, "colour_CIELAB": {"L*": 73, "a*": 2, "b*": 6, "C*": 6}, "sunlight_absorbed_by_an_opaque_piece_percent": 46, "daylight_through_a_10_nm_film_percent": 34, "width_of_hyperbolic_range_eV": 0.0, "absorption_of_a_small_sphere_in_water_um2_per_um3": {"400 to 700 nm": 19, "700 to 1350 nm": 6.5}, "mean_interband_ε2_from_800_to_2500_nm": 32}, "structure": {"cell": {"a": 4.223, "c": 6.866}, "sites": [["Y", "1a", 0, 0, 0], ["Hf", "1b", 0, 0, 0.5], ["Cu", "2h", "1/3", "2/3", 0.3031], ["Ga", "2i", "2/3", "1/3", 0.2747]], "relaxed_in": "r²SCAN", "starting_structure": "a calculated one from the Open Quantum Materials Database"}, "ground_state": {"method": "r²SCAN", "program": "dft", "energy_above_hull_meV_per_atom": 6, "magnetic_order": "ferromagnetic"}, "notes_on_the_results": {"notes": ["The free electrons' plasma energy is 3.53 eV (3.9 across c and 2.7 along c). The plasmon is given for light polarised across c, where the crystal conducts best. That polarisation's ε₁ first rises through zero at 2.02 eV, but with an ε₂ of 10 that is too damped to count as a plasmon. The lowest zero that is sharp, or has little loss, is the plasmon at 13.86 eV.", "Up to 8 eV, the mean ε₂ of the transitions between bands has local peaks of 81 at 0.4 eV and 12 at 4.7 eV. For light polarised across c, the ε₂ of the transitions between bands is already over 1 at 0.3 eV, the lowest energy that is looked at, so no onset is given. A clear window, in which it stays under 1 just above the plasmon, is looked for only where the plasmon lies under 5 eV.", "At 633 nm, by axis, ε is −0.74 + 10i across c and −3.6 + 26i along c. Depending on the polarisation, it reflects 44% across c and 60% along c, a contrast of 16 points.", "The absorption of a small sphere of it in water has no strong, clear peak between 0.5 and 5 eV, but rises to 47 μm² per μm³ by 5 eV. The sphere's plasmon needs ε₁ near −3.5 and a small ε₂.", "From 2.02 eV to 3.30 eV, ε₁ is negative for one polarisation and positive for another, and that is the widest of several such stretches. But to count as hyperbolic it has to be larger in size than ε₂ in both, and no such range is 0.05 eV wide. Within that stretch it comes nearest at 2.52 eV, where ε is 3.6 + 8.7i across c and −5.4 + 13i along c.", "The remaining notes are on the crystal's structure and ground state.", "DFT often gives a metal weak moments that the real one lacks, so this one's may not be real."]}, "run_times": {"this_property": ["r²SCAN single point with independent-particle optics (6 atoms, 1,008 k-points, 94 bands, k·p interpolation between the k-points, spin-polarised): 97 s on 4 vCPUs (AMD EPYC)."]}}